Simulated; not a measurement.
{"formula": "Ta4SiC2P", "space_group": "P-6m2", "property": "plasma frequency and Fermi velocity", "method": {"name": "r²SCAN", "program": "The DFT code and BoltzTraP2 26.3.1", "known_error": "In our tests on 28 metals, its plasma frequencies missed the measured ones by 13% in the median and were mostly too high, most of all in the magnets Fe and FeSn, at 1.7 and 2.6 times the measured."}, "notes": ["BoltzTraP2 interpolated the bands from 176 irreducible k-points. The sums over the Fermi surface are at 300 K, without spin–orbit coupling. The plasma frequency is Drude's, unscreened. All electrons are taken to have one mean free path λ, which isn't calculated. Correlations that make electrons heavier are left out."], "values": {"plasma_frequency_eV": 4.25, "rms_fermi_velocity_1e5_m_per_s": 6.07, "resistivity_times_mean_free_path_1e-16_ohm_m2": 17.8, "lowest_plasma_frequency_eV": 4.18, "highest_plasma_frequency_eV": 4.37, "resistivity_times_mean_free_path_along_best_axis_1e-16_ohm_m2": 16.5, "resistivity_times_mean_free_path_along_worst_axis_1e-16_ohm_m2": 18.6}, "structure": {"cell": {"a": 3.27, "c": 11.758}, "sites": [["Ta", "2g", 0, 0, 0.3534], ["Ta", "2h", "1/3", "2/3", 0.1556], ["Si", "1a", 0, 0, 0], ["C", "2i", "2/3", "1/3", 0.2534], ["P", "1d", "1/3", "2/3", 0.5]], "relaxed_in": "r²SCAN", "starting_structure": "a calculated one from the Open Quantum Materials Database"}, "ground_state": {"method": "r²SCAN", "program": "dft", "energy_above_hull_meV_per_atom": 45, "magnetic_order": "none"}, "notes_on_the_results": {"notes": ["The plasma frequency is 4.18 eV in the ab plane and 4.37 along c, with a root mean square of 4.25. On their own k-mesh, these sums have 0.26 states per eV and atom at the Fermi level.", "The resistivity times λ is 18.6 × 10⁻¹⁶ Ω m² in the ab plane and 16.5 along c, with a harmonic mean of 17.8."]}, "run_times": {"this_property": ["r²SCAN single point with band energies, 2 runs (8 atoms, 576 k-points): 15 s (bands at 72 k-points) and 16 s (bands at 176 k-points) on 4 vCPUs (AMD EPYC).", "r²SCAN single point with band energies (8 atoms, 576 k-points, bands at 320 k-points): 15 s on 16 vCPUs (AMD EPYC).", "BoltzTraP2, band interpolation and Boltzmann transport, 2 runs (8 atoms, 5 bands): 6 s (176 irreducible k-points) and 7 s (72 irreducible k-points) on 4 vCPUs (AMD EPYC).", "Together these used 6.9 vCPU-minutes."]}}